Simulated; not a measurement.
{"formula": "Sr6P3F", "space_group": "Cmc2_1", "property": "band gap", "method": {"name": "HSE06, without phonons or spin–orbit coupling", "program": "dft", "known_error": "In our tests HSE06 left no gap in two magnets that are measured to have one of about 1 eV or more."}, "notes": ["The calculation keeps the crystal's symmetry, so it could miss a gap that needs orbitals or charges to order, or atoms to pair.", "The remaining notes are on the crystal's structure and ground state.", "r²SCAN+rVV10 can give a metal moments that are too large, or that the real one lacks, and can choose the wrong order."], "caution": "The crystal's structure or ground state is in some doubt; see the notes after the results.", "structure": {"cell": {"a": 11.817, "b": 14.739, "c": 7.155}, "sites": [["Sr", "4a", 0, 0.041, -0.0035], ["Sr", "4a", 0, 0.2213, 0.5], ["Sr", "8b", 0.1601, 0.2698, 0.0145], ["Sr", "8b", 0.1625, 0.4786, 0.5179], ["P", "4a", 0, 0.3878, 0.2371], ["P", "8b", 0.1758, 0.1077, 0.294], ["F", "4a", 0, 0.1928, 0.8528]], "relaxed_in": "r²SCAN+rVV10", "starting_structure": "a calculated one from the Alexandria database"}, "values": {"band_gap_eV": 0.0}, "ground_state": {"method": "r²SCAN+rVV10", "program": "dft", "energy_above_hull_meV_per_atom": 103, "band_gap_eV": 0.0, "magnetic_order": "ferromagnetic", "kind_of_order_is_decided_in_this_method": false}, "notes_on_the_results": {"notes": ["Neither spin has a gap at the Fermi level in HSE06.", "The remaining notes are on the crystal's structure and ground state.", "The magnetic order is undecided, since the lowest states are too close to rank with confidence."]}, "run_times": {"this_property": ["HSE06 single point with band energies (20 atoms, 36 k-points, bands at 9 k-points, spin-polarised): 2.1 min on 32 vCPUs (Intel Xeon)."]}}